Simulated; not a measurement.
{"formula": "Cs2NaUBr6", "space_group": "Fm-3m", "property": "Bader charges", "method": {"name": "r²SCAN+U (U = 1 eV on uranium), with Bader's analysis of the density", "program": "our DFT code", "known_error": "In our tests on over 100 crystals, our DFT code's and VASP's mean charges of an element differed by 0.01 e in the median, and by about 0.3 e at most, in perchlorates, where our DFT code's match a calculation with all the electrons."}, "notes": ["A Bader charge is not an oxidation state: in a salt it's usually smaller, and in an alloy it also counts how the atoms share the space.", "Our own script averages the atoms' charges, and gives any maximum of the density on a bond between two like atoms of a non-metal or metalloid to those atoms.", "The values leave out spin–orbit coupling.", "The remaining notes are on the crystal's structure and ground state.", "The ground state's moments on uranium are the spins alone, without the orbital moments that spin–orbit coupling brings. The real moments on uranium, and their order, may be quite different, or they may vanish.", "In our tests on UO₂, CeO₂ and CeF₃, the gap in r²SCAN+U was about 1 to 3 eV too narrow (against the measured gaps in Chen and Kaltsoyannis, J. Phys. Chem. C 126, 11426, 2022; Lukens et al., Chemical Science, 2023; and Itoh et al., Journal of Luminescence, 2009).", "With spin–orbit coupling a gap in r²SCAN+U is usually too narrow, so it needn't be nearer the real one than the gap without.", "r²SCAN+U can choose the wrong magnetic order, or give one to a crystal that really has none."], "caution": "The crystal's structure or ground state is in some doubt; see the notes after the results.", "values": {"mean_charges_e": {"Cs": 0.89, "Na": 0.87, "U": 2.0, "Br": -0.78}, "mean_basin_volumes_Å3": {"Cs": 43.6, "Na": 9.2, "U": 22.2, "Br": 44.0}}, "structure": {"cell": {"a": 11.56}, "sites": [["Cs", "8c", 0.25, 0.25, 0.25], ["Na", "4a", 0, 0, 0], ["U", "4b", 0.5, 0.5, 0.5], ["Br", "24e", 0.2494, 0, 0]], "relaxed_in": "r²SCAN+U (U = 1 eV on uranium)", "starting_structure": "a calculated one from the Alexandria database"}, "ground_state": {"method": "r²SCAN+U", "program": "our DFT code", "energy_above_hull_meV_per_atom": 2, "magnetic_order": "ferromagnetic", "kind_of_order_is_decided_in_this_method": false}, "notes_on_the_results": {"notes": ["The remaining notes are on the crystal's structure and ground state.", "The magnetic order is undecided, since the lowest states are too close to rank with confidence. The spins lie 8.2 Å or more apart and hardly couple, so they would be paramagnetic at all but the lowest temperatures.", "The gap depends on the order: in r²SCAN+U and on the same k-points, another state, with opposed spins and no net moment, has a gap that is 0.07 eV wider."]}, "run_times": {"this_property": ["Our DFT code, r²SCAN+U single point with Bader charges (10 atoms, 128 k-points, spin-polarised): 43 s on 4 vCPUs (Intel Xeon)."]}}